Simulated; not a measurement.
{"formula": "Li2MgRuO4", "space_group": "P2/m", "property": "effective masses", "method": {"name": "r²SCAN without spin–orbit coupling or phonons, as the bare bands' conductivity masses, averaged over each edge's carriers at 300 K", "program": "The DFT code and BoltzTraP2 26.3.1"}, "notes": ["A carrier's mass is the harmonic mean over directions.", "The distance to the next band is the least at one k-point, among the states within 0.1 eV of the edge.", "The moments are held in their order, which a real crystal may have lost at 300 K. Another order, even of nearly the same energy, can halve or double a heavy mass.", "Values are capped at 50 mₑ. A heavier mass is only rough, and the interpolation's noise can make it far too light.", "The remaining notes are on the crystal's structure and ground state.", "r²SCAN can choose the wrong magnetic order, or give one to a crystal that really has none."], "caution": "Some of these results are doubtful; see the notes after them.", "structure": {"cell": {"a": 5.048, "b": 3.038, "c": 5.069, "beta": 108.38}, "sites": [["Li", "1a", 0, 0, 0], ["Li", "1f", 0, 0.5, 0.5], ["Mg", "1e", 0.5, 0.5, 0], ["Ru", "1g", 0.5, 0, 0.5], ["O", "2m", 0.2721, 0, 0.7487], ["O", "2n", 0.2679, 0.5, 0.2671]], "relaxed_in": "r²SCAN", "starting_structure": "a calculated one, made by putting other elements into a structure from the Materials Project or the Crystallography Open Database and relaxing it with the learned potential PET-OMat"}, "values": {"electron_mass_mₑ": 3.6, "electron_masses_by_direction_mₑ": {"at 4° from c": 2.3, "at 4° from the normal to the bc plane": 4.6, "along b": 5.2}, "electron_density_of_states_mass_mₑ": 3.3, "effective_density_of_conduction_states_at_300_K_per_cm3": 1.5e+20, "distance_to_the_next_conduction_band_of_its_spin_eV": 0.24, "hole_mass_mₑ": 2.8, "hole_masses_by_direction_mₑ": {"along b": 1.5, "along [101]": 2.7, "along [10−1]": "over 50"}, "hole_density_of_states_mass_mₑ": 6.5, "effective_density_of_valence_states_at_300_K_per_cm3": 4.1e+20, "distance_to_the_next_valence_band_of_its_spin_eV": 0.61}, "ground_state": {"method": "r²SCAN", "program": "dft", "energy_above_hull_meV_per_atom": 16, "magnetic_order": "antiferromagnetic"}, "notes_on_the_results": {"notes": ["Holes: 1.47 mₑ along b, 2.66 along [101] and 230 along [10−1], with a harmonic mean of 2.83. Their density-of-states mass, with all bands and valleys, is 6.47 mₑ. At the edge's own wavevector, the next band of its spin lies 0.61 eV lower. Among the states within 0.1 eV of the edge, that vertical distance is no smaller.", "The gap of these bands, 0.56 eV, is well under HSE06's, 2.09, but HSE06 can overstate the gaps of such compounds, so either may be the nearer.", "The real crystal may be a metal, without these band edges.", "The magnetic cell is twice as large as the crystal's primitive cell. That folds the bands, so the next band can be the same one, brought from another wavevector.", "The remaining notes are on the crystal's structure and ground state.", "Without a U, the gap in r²SCAN of a compound with moments on an open d shell can be several times too narrow.", "The ground state leaves out spin–orbit coupling, which is strong on Ru, and can change or remove the moments, and with them the order and any gap."], "on_the_method": {"known_error": "We have no test on magnets or on bands as narrow as its electrons', whose masses depend strongly on the functional, and whose real carriers often hop as small polarons."}}, "run_times": {"this_property": ["r²SCAN single point with band energies, 5 runs (16 atoms, 264 k-points, spin-polarised): from 10 s (bands at 120 k-points) to 29 s (bands at 320 k-points) on 16 vCPUs, summing to 1.8 min.", "BoltzTraP2, band interpolation and Boltzmann transport (16 atoms, 6 bands, 566 irreducible k-points): 12 s on 4 vCPUs (AMD EPYC).", "Together these used 29 vCPU-minutes."]}}